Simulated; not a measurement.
{"formula": "CaAg2ZrF8", "space_group": "Pmmm", "property": "electric field gradients and quadrupole couplings", "method": {"name": "r²SCAN", "program": "dft", "known_error": "In our tests on 74 crystals, 83 quadrupole couplings of various elements lay typically 10% from the measured ones, and within 25% four times in five, though small ones can be far off."}, "notes": ["The gradients are for atoms at rest. Vzz is the tensor's principal value of largest size. A coupling is the size of eQVzz/h, for the isotope's tabulated quadrupole moment Q (Stone, IAEA, INDC(NDS)-0833, 2021). A site's number counts its element's sites in the structure's order.", "The remaining notes are on the crystal's structure and ground state.", "r²SCAN puts Cu's and Ag's filled d levels too high, so such a compound's gap is typically 1 to 2 eV too narrow, and can close."], "caution": "Some of these results are doubtful; see the notes after them.", "structure": {"cell": {"a": 3.732, "b": 5.867, "c": 7.608}, "sites": [["Ag", "2q", 0, 0, 0.235], ["Ca", "1f", 0.5, 0.5, 0], ["Zr", "1h", 0.5, 0.5, 0.5], ["F", "2m", 0, 0.2729, 0], ["F", "2n", 0, 0.3023, 0.5], ["F", "4v", 0.5, 0.2889, 0.2815]], "relaxed_in": "r²SCAN", "starting_structure": "a calculated one from the Alexandria database"}, "values": {"sites": {"Ag": {"Vzz_1e21_V_per_m2": -4.46, "asymmetry": 0.91}, "Ca": {"Vzz_1e21_V_per_m2": -3.48, "asymmetry": 0.76, "Vzz_axis": "along a", "isotope": "43Ca", "quadrupole_coupling_size_MHz": 3.44, "highest_NQR_line_MHz": 0.692}, "Zr": {"Vzz_1e21_V_per_m2": -8.78, "asymmetry": 0.8, "isotope": "91Zr", "quadrupole_coupling_size_MHz": 37.4, "highest_NQR_line_MHz": 10.2}, "F1": {"Vzz_1e21_V_per_m2": -0.95, "asymmetry": 0.75}, "F2": {"Vzz_1e21_V_per_m2": 5.25, "asymmetry": 0.94}, "F3": {"Vzz_1e21_V_per_m2": 4.16, "asymmetry": 0.35}}}, "ground_state": {"method": "r²SCAN", "program": "dft", "energy_above_hull_meV_per_atom": 61, "magnetic_order": "none"}, "notes_on_the_results": {"notes": ["Where the asymmetry is near 1, Vzz's sign and axis say little."]}, "run_times": {"this_property": ["r²SCAN single point with electric field gradients (12 atoms, 240 k-points): 12 s on 4 vCPUs (AMD EPYC)."]}}